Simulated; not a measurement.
{"formula": "GaAlTe3", "space_group": "Cc", "property": "point defect", "of": {"defect": "Te on Al's site"}, "method": {"name": "HSE06 supercell at one k-point, with the atoms held where r²SCAN+rVV10 left them after a search in PBEsol, and corrected for its size", "program": "VASP 6.6.1, with our DFT code for the band gap and the permittivities, and pydefect 0.10.1 for the correction", "known_error": "This sort of defect wasn't checked systematically, but donors' levels deeper than 0.1 eV were 0.3 eV from measured ones on average, and anion vacancies' 0.5 eV; it binds localised holes less deeply than our study in r²SCAN, by up to 2 eV in the widest gaps."}, "notes": ["Charges from +3 to −3 were calculated, in a supercell of 50 atoms whose images lie 11.7 Å apart. There, at one mean-value k-point, away from Γ, VASP relaxed 30 defect structures with PBEsol, and then, with r²SCAN+rVV10, the best at each charge that the defect held. A relaxation stops, often at its first step in the second functional, once it is predicted to gain under 4 meV more in the first or 8 meV in the second, and that gain is counted. One that runs out of steps may have up to 50 meV left. The size correction (after Kumagai and Oba) uses a static permittivity of 10.7 to 13.4 by axis.", "Only the nearest neighbours are listed, so longer bonds may be left out.", "The remaining notes are on the crystal's structure and ground state.", "Without spin–orbit coupling, a narrow gap in r²SCAN+rVV10 of a compound of Sb, Te, Hg or Tl can be too wide as well as too narrow.", "With spin–orbit coupling a gap in r²SCAN+rVV10 is usually too narrow, so it needn't be nearer the real one than the gap without."], "caution": "Some of these results are doubtful; see the notes after them.", "structure": {"cell": {"a": 7.243, "b": 12.686, "c": 7.218, "beta": 108.55}, "sites": [["Ga", "4a", 0, 0.2505, 0], ["Al", "4a", 0.0284, 0.0866, 0.5042], ["Te", "4a", 0.3623, 0.4225, 0.6183], ["Te", "4a", 0.3894, 0.2375, 0.1119], ["Te", "4a", 0.3994, 0.083, 0.6456]], "relaxed_in": "r²SCAN+rVV10", "starting_structure": "a calculated one, made by putting other elements into a structure from the Materials Project or the Crystallography Open Database and relaxing it with the learned potential PET-OMat"}, "values": {"host_band_gap_eV": 1.4, "stable_charges": [1, 0, -1], "transition_levels": [{"charges": "+1/0", "above_valence_band_eV": 0.33, "below_conduction_band_eV": 1.07}, {"charges": "0/-1", "above_valence_band_eV": 0.57, "below_conduction_band_eV": 0.83}]}, "ground_state": {"method": "r²SCAN+rVV10", "program": "our DFT code", "energy_above_hull_meV_per_atom": 2, "magnetic_order": "none"}, "notes_on_the_results": {"notes": ["VASP then ran HSE06 on seven of the defect's structures and on the perfect cell, with the atoms held. Those are the states that were stable in r²SCAN or might become so, and the hybrid hasn't tested any other charge. The valence-band top is the perfect cell's highest level, moved by r²SCAN's step from its k-point to the true top, and the gap of 1.4 eV is HSE06's by our DFT code. These values leave out spin–orbit coupling, which narrows the ground state's gap by 0.15 eV.", "As the Fermi level rises through the gap, the defect's charge goes from +1 to 0, then −1. (+1/0) lies 0.33 eV above the valence-band top and 1.07 eV below the conduction-band bottom. (0/−1) lies 0.57 eV above the valence-band top and 0.83 eV below the conduction-band bottom.", "Counting from the valence-band top, the study from r²SCAN+rVV10's energies, in the same gap, has (+1/0) unsettled at 0.32 eV; (0/−1) at 0.64 eV; (−1/−3) at 1.36 eV. That study's energy at a charge of 0 isn't plain r²SCAN's, whose self-interaction tends to spread a carrier. The trapped hole's energy is taken from its orbital, as calculated in the same structure without that carrier.", "At a charge of +1, it has 4 Te at 2.75 to 3.10 Å, where Al had 4 Te at 2.55 to 2.66 Å, and lies 0.3 Å off the site. At a charge of 0, with one unpaired electron and 76% of the atoms' spin on two Te, it has 3 Te at 2.78 to 3.01 Å, where Al had 4 Te at 2.55 to 2.66 Å (of which 1 Te is now 3.40 Å away), and lies 0.7 Å off the site. At a charge of −1, it has 3 Te at 2.80 to 2.97 Å, where Al had 4 Te at 2.55 to 2.66 Å (of which 1 Te is now 3.69 Å away), and lies 0.9 Å off the site.", "With self-interaction taken out, the study in r²SCAN traps a hole 0.64 eV from the valence-band top, at a charge of 0. Methods can differ by half an eV or more on such a carrier, even on one structure.", "The charge 0 is stable by only 0.12 eV, which is within this method's error, so it may not be stable at all."]}, "run_times": {"this_property": ["Our DFT code, r²SCAN single point, 2 runs (10 atoms): 13 s (36 k-points) and 28 s (5×5×5 k-mesh) on 4 vCPUs.", "Our DFT code, r²SCAN single point with band energies (10 atoms, 36 k-points, bands at 79 k-points): 13 s on 16 vCPUs (AMD EPYC).", "Our DFT code, r²SCAN single point with band energies, 3 runs (10 atoms, 36 k-points): from 18 s (bands at 10 k-points) to 29 s (bands at 45 k-points) on 4 vCPUs (AMD EPYC), summing to 69 s.", "Our DFT code, HSE06 single point with band energies (10 atoms, 60 k-points, bands at 4 k-points): 3.8 min on 16 vCPUs (Intel Xeon).", "Our DFT code, r²SCAN single point with band energies (10 atoms, 4×4×4 k-mesh, bands at 4 k-points): 19 s on 4 vCPUs (Intel Xeon).", "Our DFT code, r²SCAN DFPT Γ-point phonons, permittivity and Born charges with their ground state (10 atoms, 80 k-points, 7×7×7 k-mesh for the density and further k-points of its own for the field's response): 6.0 min on 16 vCPUs (Intel Xeon).", "pydefect, finite-size charge corrections, 45 runs: 1 to 3 s each on 4 vCPUs, summing to 1.7 min.", "Its runs, timed or not, include those on the perfect crystal, and the semilocal search for the defect's structures."]}}